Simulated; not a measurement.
{"formula": "ThIrSi3", "space_group": "I4mm", "property": "Bader charges", "method": {"name": "r²SCAN, with Bader's analysis of the density", "program": "our DFT code", "known_error": "In our tests on over 100 crystals, our DFT code's and VASP's mean charges of an element differed by 0.01 e in the median, and by about 0.3 e at most, in perchlorates, where our DFT code's match a calculation with all the electrons."}, "notes": ["Sites are numbered by element in the order of the structure's list, and are given only where an element's atoms differ by 0.05 e or more.", "A Bader charge is not an oxidation state: in a salt it's usually smaller, and in an alloy it also counts how the atoms share the space.", "Our own script averages the atoms' charges, and gives any maximum of the density on a bond between two like atoms of a non-metal or metalloid to those atoms.", "Electrons between the atoms, as in an electride, count as an atom's unless the density has a maximum there.", "The values leave out spin–orbit coupling."], "structure": {"cell": {"a": 4.269, "c": 9.719}, "sites": [["Th", "2a", 0, 0, 0], ["Ir", "2a", 0, 0, 0.3429], ["Si", "2a", 0, 0, 0.5875], ["Si", "4b", 0, 0.5, 0.234]], "relaxed_in": "r²SCAN", "starting_structure": "a calculated one from the Materials Project"}, "values": {"mean_charges_e": {"Th": 1.87, "Ir": -2.35, "Si": 0.16}, "charges_of_unlike_sites_e": {"Si1": -0.33, "Si2": 0.4}, "mean_basin_volumes_Å3": {"Th": 21.0, "Ir": 24.3, "Si": 14.4}}, "ground_state": {"method": "r²SCAN", "program": "our DFT code", "energy_above_hull_meV_per_atom": 0, "magnetic_order": "none"}, "run_times": {"this_property": ["Our DFT code, r²SCAN single point with Bader charges (5 atoms, 972 k-points): 17 s on 4 vCPUs (AMD EPYC)."]}}